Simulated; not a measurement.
{"formula": "Ho2O3", "space_group": "C2/m", "property": "lattice thermal conductivity", "of": {"temperature_K": 300}, "method": {"name": "the phonons' Boltzmann equation with three-phonon, four-phonon and isotope scattering, and wave-like tunnelling between branches, on forces from r²SCAN", "program": "Our DFT code, phono3py 4.13 and FourPhonon 1.3, with our own scripts for the force constants", "known_error": "In our test of r²SCAN near 300 K on 44 crystals that are bonded in three dimensions, it lay typically 13% above single crystals' measured values and 50% above polycrystals', and one in ten was off by a factor of 2."}, "notes": ["The conductivity is a mean over directions, for the perfect lattice as it is at 0 K, whether or not that survives to this temperature.", "The force constants were fitted to the forces in 92 randomly displaced supercells, with Born charges found by perturbation theory in our DFT code with r²SCAN.", "The strongest bonds set the cubic forces' share, which says little of a loosely held atom.", "The carriers' medians are weighted by the heat that each mode carries, and that of the free path needn't be the product of the other two. These medians follow whichever modes still carry the heat, so more scattering can raise them.", "Branches are counted from the lowest at each wavevector.", "The phonons' mesh has 450 wavevectors, and a listed mode's share of the heat is that of all its equivalent wavevectors together. The modes nearest Γ also stand for the longer waves that the mesh misses, so their shares, and those of the lowest frequencies, depend on the mesh.", "Tunnelling between branches is in the conductivity, and is left out of the shares of the heat and of the medians.", "The 4f levels of Ho, which scatter phonons and hold heat in a real crystal, are left out.", "An element's sites are numbered in the order in which the structure lists them.", "Wavevectors q are in the reciprocal axes of the conventional cell.", "Our tests of these vibrations against measurement had no crystal with a partly filled 4f shell in the core.", "The remaining notes are on the crystal's structure and ground state.", "A real form can lie above another if it is made at high pressure or temperature. DFT can also misrank two forms, as r²SCAN puts rutile above anatase, and hcp Co above bcc.", "Ho is calculated as trivalent, with its 4f electrons held in the core, so their moment and levels are left out. Its PAW file is pslibrary's, regenerated with an added f projector that was set by agreement with VASP.", "The gap in r²SCAN is usually too narrow, but the 4f levels that are left out, above all Pr's and Tb's, can really lie inside a wide gap, and make the real one narrower still."], "caution": "The crystal's structure or ground state is in some doubt; see the notes after the results.", "structure": {"cell": {"a": 13.844, "b": 3.458, "c": 8.539, "beta": 100.11}, "sites": [["Ho", "4i", 0.1351, 0, 0.4868], ["Ho", "4i", 0.1908, 0, 0.1373], ["Ho", "4i", 0.4671, 0, 0.1866], ["O", "2a", 0, 0, 0], ["O", "4i", 0.029, 0, 0.6565], ["O", "4i", 0.2935, 0, 0.3767], ["O", "4i", 0.3253, 0, 0.0303], ["O", "4i", 0.3722, 0, 0.7178]], "relaxed_in": "r²SCAN", "starting_structure": "a calculated one from the Materials Project"}, "values": {"conductivity_W_per_m_K": 4.2, "conductivity_by_axis_W_per_m_K": {"a": 4.0, "b": 4.9, "c": 3.8}, "isotopically_pure_conductivity_W_per_m_K": 4.2, "conductivity_in_100_nm_grains_W_per_m_K": 3.0, "conductivity_by_axis_within_one_100_nm_grain_W_per_m_K": {"a": 2.7, "b": 3.7, "c": 2.6}, "frequency_below_which_heat_is_carried_in_100_nm_grains_cm-1": {"50%": 81, "90%": 205}, "percent_of_heat_by_the_lowest_three_branches_in_100_nm_grains": 47, "lattice_thermal_diffusivity_mm2_per_s": 1.7, "isochoric_heat_capacity_MJ_per_m3_K": 2.52, "heat_carriers": {"median_free_path_nm": 31, "median_speed_km_per_s": 2.8, "median_lifetime_ps": 10, "percent_of_heat_capacity_that_carries_half_the_heat": 0.58}, "frequency_below_which_heat_is_carried_cm-1": {"50%": 52, "90%": 172}, "percent_of_heat_by_frequency_cm-1": {"0 to 50": 45, "50 to 100": 28, "100 to 150": 13, "150 to 200": 7, "200 to 250": 1, "250 to 300": 1, "300 to 350": 1, "over 350": 4}, "percent_of_heat_by_branch": {"1": 14, "2": 27, "3": 22, "4": 3, "5": 3, "6": 3, "7 to 45": 29}, "modes_that_carry_the_most_heat": [{"branch": 2, "at": "q = (1/3, 0, 0)", "equivalent_wavevectors": 2, "frequency_cm-1": 27, "speed_km_per_s": 3.1, "lifetime_ps": 120, "percent_of_heat": 5.9}, {"branch": 3, "at": "q = (0, 0, 1/5)", "equivalent_wavevectors": 2, "frequency_cm-1": 46, "speed_km_per_s": 5.7, "lifetime_ps": 33, "percent_of_heat": 5.0}, {"branch": 3, "at": "q = (0, 1/15, 0)", "equivalent_wavevectors": 2, "frequency_cm-1": 36, "speed_km_per_s": 5.5, "lifetime_ps": 42, "percent_of_heat": 4.4}, {"branch": 2, "at": "q = (0, 1/15, 1/5)", "equivalent_wavevectors": 4, "frequency_cm-1": 33, "speed_km_per_s": 3.3, "lifetime_ps": 34, "percent_of_heat": 2.8}, {"branch": 3, "at": "q = (1/3, 1/15, 0)", "equivalent_wavevectors": 4, "frequency_cm-1": 57, "speed_km_per_s": 5.2, "lifetime_ps": 12, "percent_of_heat": 2.6}, {"branch": 2, "at": "q = (0, 1/15, 0)", "equivalent_wavevectors": 2, "frequency_cm-1": 21, "speed_km_per_s": 3.2, "lifetime_ps": 70, "percent_of_heat": 2.5}, {"branch": 2, "at": "q = (1/3, 1/15, −1/5)", "equivalent_wavevectors": 4, "frequency_cm-1": 40, "speed_km_per_s": 3.1, "lifetime_ps": 31, "percent_of_heat": 2.3}, {"branch": 2, "at": "q = (0, 0, 1/5)", "equivalent_wavevectors": 2, "frequency_cm-1": 23, "speed_km_per_s": 3.0, "lifetime_ps": 51, "percent_of_heat": 2.1}], "heat_capacity_weighted_anharmonic_linewidth_percent_of_frequency": 3.5, "cubic_forces_at_classical_thermal_displacements_percent_of_harmonic": 15, "four_phonon_percent_of_heat_carrying_phonons_scattering": 13, "tunnelling_percent_of_conductivity": 11}, "ground_state": {"method": "r²SCAN", "program": "our DFT code", "energy_above_hull_meV_per_atom": 31, "magnetic_order_without_4f_moments": "none"}, "notes_on_the_results": {"notes": ["The conductivity would be 15% higher without four-phonon scattering, and 1% higher in the relaxation-time approximation.", "Our own correction for the longest sound waves, which phono3py's mesh samples poorly, gives 15% of the conductivity.", "The grains' walls are taken to scatter every phonon. The conductivity in grains includes 0.47 W/(m K) of tunnelling, which was calculated again with the walls' scattering added to the modes' widths. The values by axis within one grain include tunnelling.", "Tunnelling isn't calculated again for the mean values without four-phonon scattering and with one isotope of each element, but is held at 0.47 W/(m K).", "By the fitted force constants, the lowest optical mode at Γ is 69 cm⁻¹, moving the atoms mostly along b, with 94% of its kinetic energy on Ho (93% on Ho3); and the lowest mode of the waves that double the cell, at q = (0, 0, 1/2), is 40 cm⁻¹, moving the atoms mostly along b, with 92% of its kinetic energy on Ho (48% on Ho1 and 42% on Ho3). Under 40 cm⁻¹ the fit can be off by tens of cm⁻¹, and can hide a weak instability. A mode can be low because its atoms are heavy, so these shares needn't show which atom is held most loosely.", "A separate calculation of its harmonic spectrum, by frozen waves, found no imaginary mode at its own wavevectors.", "The remaining notes are on the crystal's structure and ground state.", "The crystal lies 31 meV per atom above another structure of this formula, a measured one (COD 2101512) in space group Ia-3."]}, "run_times": {"this_property": ["Drawing of randomly displaced supercells: 1 s on 4 vCPUs (AMD EPYC).", "Our DFT code, r²SCAN single point, 68 runs: from 6 s (75 atoms, 4 k-points) to 29 s (75 atoms, 8 k-points) on 16 vCPUs, summing to 15 min.", "Our DFT code, r²SCAN single point, 28 runs: from 22 s (60 atoms, 4 k-points) to 40 s (45 atoms, 2×2×2 k-mesh) on 4 vCPUs (Intel Xeon), summing to 14 min.", "Our DFT code, r²SCAN DFPT permittivity and Born charges with their ground state (15 atoms, 60 k-points, 80-point k-mesh for the field's response in a reduced basis, 192-point k-mesh for the sum of the electric susceptibility): 2.2 min on 16 vCPUs (Intel Xeon).", "phono3py and FourPhonon, phonon Boltzmann transport with three-phonon scattering and randomly sampled four-phonon processes, after a fit of force constants to given forces (15 atoms, 450 three-phonon q-points): 4.2 min on 16 vCPUs (Intel Xeon).", "Together these used 6.6 vCPU-hours."]}}